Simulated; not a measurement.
{"formula": "VP2O7", "space_group": "P2_1", "property": "vacancy", "of": {"defect": "P vacancy", "charge": 0}, "method": {"name": "r²SCAN+U (U = 1 eV on V) supercell, relaxed in a fixed cell", "program": "dft", "known_error": ""}, "notes": ["Only the neutral defect was calculated, though in a crystal with a gap a charged one may cost less.", "An element's sites are numbered in the order in which the structure lists them.", "The remaining notes are on the crystal's structure and ground state.", "r²SCAN+U can choose the wrong magnetic order, or give one to a crystal that really has none.", "A U can give moments to a compound with one d electron that really has none, as it does the metal SrVO₃, and VO₂, whose ions really pair."], "caution": "The crystal's structure or ground state is in some doubt; see the notes after the results.", "values": {"formation_energy_with_its_atom_put_in_its_element_eV": null, "element_as": null, "change_of_net_moment_muB": null}, "structure": {"cell": {"a": 4.803, "b": 7.908, "c": 6.891, "beta": 105.98}, "sites": [["V", "2a", 0.2122, 0, 0.2263], ["P", "2a", 0.2335, 0.2689, 0.602], ["P", "2a", 0.3927, 0.6822, 0.0094], ["O", "2a", 0.0294, 0.8251, 0.3296], ["O", "2a", 0.1358, 0.1669, 0.4111], ["O", "2a", 0.1559, 0.5511, 0.9634], ["O", "2a", 0.2799, 0.8604, 0.0145], ["O", "2a", 0.4111, 0.1391, 0.7687], ["O", "2a", 0.4117, 0.1721, 0.1317], ["O", "2a", 0.4257, 0.4189, 0.5903]], "relaxed_in": "r²SCAN+U (U = 1 eV on V)", "starting_structure": "a measured one from the Crystallography Open Database"}, "ground_state": {"method": "r²SCAN+U", "program": "dft", "energy_above_hull_meV_per_atom": 0, "magnetic_order": "ferromagnetic", "kind_of_order_is_decided_in_this_method": false}, "notes_on_the_results": {"notes": ["Its energy isn't settled. It changes the moments of atoms over 5.1 Å away by up to 0.8 μB, so the supercell has left the crystal's magnetic state. It changes how the orbitals are filled over 5.1 Å away, so the supercell has left the crystal's state. In a supercell of 80 atoms that repeats every 10.2 Å, the calculation gave 8.94 eV for the vacancy on P1, against black P (space group Cmce; measured enthalpies usually start from red P or else from white P, which lies higher). The cell's net moment changed by −5.00 μB. A lone vacancy's energy in this crystal may be very different, so nothing here counts as a value. A learned potential (PET-OMat) gave DFT its first guess. 20 further starting structures for DFT had a new bond or two between the vacancy's anions, or one anion moved into the empty site. Those gave no clearly lower form.", "The remaining notes are on the crystal's structure and ground state.", "The magnetic order is undecided, since the lowest states are too close to rank with confidence.", "The gap depends on the order: in r²SCAN+U and on the same k-points, another state, with opposed spins and no net moment, has a gap that is 0.26 eV wider."]}, "run_times": {"this_property": ["The learned potential PET-OMat, relaxations of a supercell with a vacancy (79 atoms, 2 defect positions): 3.5 min on 16 vCPUs (AMD EPYC).", "r²SCAN+U relaxation in a fixed cell, 26 runs (9 k-points, spin-polarised): from 2.1 min (79 atoms, 11 steps) to 10 min (79 atoms, 21 steps) on 16 vCPUs (AMD EPYC), summing to 2.4 h.", "r²SCAN+U single point, 7 runs (spin-polarised): from 12 s (20 atoms, 72 k-points) to 93 s (79 atoms, 9 k-points) on 16 vCPUs (AMD EPYC), summing to 8.2 min.", "r²SCAN+U single point (20 atoms, 36 k-points, spin-polarised): 24 s on 4 vCPUs (AMD EPYC).", "Together these used 42 vCPU-hours.", "Its runs, timed or not, include those on the perfect crystal, but not any shared ones behind its element's energy."]}}